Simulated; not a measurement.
{"formula": "Tb(HCO2)3", "space_group": "R3m", "property": "surface energy and band edges", "of": {"face": "(1 1 -2 0)", "termination": "O, with H at 0.46 Å, C at 0.75 Å and O at 1.83 Å beneath it as cut"}, "method": {"name": "r²SCAN on a slab, with HSE06 for the band edges that are marked so", "program": "our DFT code", "known_error": "In our tests on ten faces, ionisation energies were on average 0.4 eV off in HSE06 and 0.8 in r²SCAN, and up to 1.1 and 1.7 too low (MgO), and seven faces' affinities 0.3 and 0.4 eV off on average, and up to 0.9 and 1.2; the surface energy is untested."}, "notes": ["The cut isn't flat, but goes round some atoms.", "The cut breaks 8.4 Tb–O (2.37 Å) bonds per nm², for the two new faces together.", "The band edges leave out the 4f levels of Tb, which may really lie in the gap and set the ionisation energy or the affinity.", "The slab is bare and stoichiometric. A learned potential (PET-OMat) chose its cut and starting positions, from which r²SCAN relaxed it, with its middle held. A reconstruction may have been missed.", "The remaining notes are on the crystal's structure and ground state.", "Tb is calculated as trivalent, with its 4f electrons held in the core, so their moment and levels are left out. Its PAW file is pslibrary's, regenerated with an added f projector that was set by agreement with VASP.", "Tb's filled 4f level can really lie above the anions' bands, and narrow the gap greatly.", "The gap in r²SCAN is usually too narrow, unless a real 4f level lies inside it."], "caution": "Some of these results are doubtful; see the notes after them.", "structure": {"cell": {"a": 10.377, "c": 3.968}, "sites": [["Tb", "3a", 0, 0, 0], ["H", "9b", 0.1614, 0.8386, 0.4752], ["C", "9b", 0.1797, 0.8203, 0.212], ["O", "9b", 0.1317, 0.8683, 0.9836], ["O", "9b", 0.2493, 0.7507, 0.1608]], "relaxed_in": "r²SCAN", "starting_structure": "a calculated one from the Materials Project", "slab": {"atoms": 39, "thickness_A": 15.6, "surface_cell": {"a": 3.97, "b": 6.14, "gamma": 77.6}}}, "values": {"surface_energy_J_per_m2": 0.24, "ionisation_energy_eV": 6.72, "electron_affinity_eV": 2.15, "ionisation_energy_hse06_eV": 7.52, "electron_affinity_hse06_eV": 1.63, "gap_at_face_eV": 4.58, "tensile_surface_stress_averaged_over_directions_N_per_m": 0.4, "outer_atoms_move_out_from_slab_middle_A": {"O": -0.92}}, "ground_state": {"method": "r²SCAN", "program": "our DFT code", "energy_above_hull_meV_per_atom": 128, "magnetic_order_without_4f_moments": "none"}, "notes_on_the_results": {"notes": ["Relaxing moves O atoms by up to 2.7 Å, so the values are of a face that has rearranged, and may no longer end as it was cut."]}, "run_times": {"this_property": ["The learned potential PET-OMat, first guess at the structure, which DFT may not use (13 atoms): 11 s on 4 vCPUs (AMD EPYC).", "The learned potential PET-OMat, screening and relaxations of candidate slabs, 2 runs: 6.7 min (at most 200 atoms, 1 face) and 8.1 min (at most 128 atoms, 12 faces) on 16 vCPUs.", "Our DFT code, r²SCAN relaxation in a fixed cell, 2 runs (15 k-points, cell with vacuum, 8 steps): 17 s (26 atoms) and 23 s (39 atoms) on 16 vCPUs.", "Our DFT code, r²SCAN single point, 3 runs: from 16 s (13 atoms, 120 k-points) to 30 s (26 atoms, 8 k-points, cell with vacuum) on 4 vCPUs, summing to 75 s.", "Our DFT code, r²SCAN single point (39 atoms, 24 k-points, cell with vacuum): 20 s on 16 vCPUs (AMD EPYC).", "Our DFT code, r²SCAN single point with band energies (39 atoms, 24 k-points, bands at 35 k-points, cell with vacuum): 38 s on 16 vCPUs (AMD EPYC).", "Our DFT code, r²SCAN single point with band energies, 2 runs (13 atoms, bands at 1 k-point): 6 s (54 k-points) and 6 s (56 k-points) on 4 vCPUs (Intel Xeon).", "Our DFT code, HSE06 single point, 2 runs: 12 s (13 atoms, 54 k-points) and 89 s (26 atoms, 8 k-points, cell with vacuum) on 16 vCPUs (AMD EPYC).", "Together these used 4.9 vCPU-hours."]}}